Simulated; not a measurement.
{"formula": "Gd3OsO7", "space_group": "Amm2", "property": "Mössbauer parameters", "of": {"nucleus": "155Gd"}, "method": {"name": "r²SCAN", "program": "dft", "known_error": "In our tests its isomer shifts missed 17 measured ones by 0.02 mm/s on average, of a range of 0.7."}, "notes": ["The parameters are for atoms at rest. Velocities are for the γ ray of 86.5 keV. The coupling is eQVzz, for the ground level's tabulated quadrupole moment Q of +1270 mb (Stone, IAEA, INDC(NDS)-0833, 2021). A site's number counts its element's sites in the structure's order.", "The isomer shift is against a source in SmPd₃, from the density at the nucleus by a straight line that is fitted to the measured shifts of 17 sites. Thirteen of those sites are in closely related silicides, and none is in an oxide. In our tests on three metals, Vzz was 0.4 to 1.6 times the measured one.", "Spin–orbit coupling is left out, which can move the gradients at and beside Gd and Os. In our tests it moved some heavy elements' by next to nothing, and Bi's in Bi₂Se₃ by over half.", "The gradients are those of the magnetic state, whose order, uneven filling of the orbitals or slight distortion can give a site a gradient or an asymmetry that the structure's symmetry forbids.", "Where the asymmetry is near 1, the signs and Vzz's axis say little.", "The remaining notes are on the crystal's structure and ground state.", "With spin–orbit coupling a gap in r²SCAN is usually too narrow, so it needn't be nearer the real one than the gap without.", "The magnetic orders were compared without spin–orbit coupling, which is strong on Os, and can change which is lowest.", "r²SCAN can choose the wrong magnetic order, or give one to a crystal that really has none."], "caution": "The crystal's structure or ground state is in some doubt; see the notes after the results.", "structure": {"cell": {"a": 7.419, "b": 10.627, "c": 7.418}, "sites": [["Gd", "4c", 0.2484, 0, 0], ["Gd", "4d", 0, 0.2243, 0.3165], ["Gd", "4e", 0.5, 0.2307, 0.7282], ["Os", "4c", 0.251, 0, 0.525], ["O", "2a", 0, 0, 0.4508], ["O", "2b", 0.5, 0, 0.6043], ["O", "4d", 0, 0.1337, 0.0443], ["O", "4e", 0.5, 0.132, 0.9978], ["O", "8f", 0.2148, 0.126, 0.718], ["O", "8f", 0.2869, 0.1283, 0.3416]], "relaxed_in": "r²SCAN", "starting_structure": "a calculated one from the Materials Project"}, "values": {"sites": {"Gd1": {"isomer_shift_mm_per_s": 0.6, "quadrupole_coupling_mm_per_s": 11.4, "Vzz_1e21_V_per_m2": 25.9, "asymmetry": 0.82, "Vzz_axis": "along c"}, "Gd2": {"isomer_shift_mm_per_s": 0.52, "quadrupole_coupling_mm_per_s": 9.82, "Vzz_1e21_V_per_m2": 22.3, "asymmetry": 0.71, "Vzz_axis": "at 66° to its shortest bond (to O)"}, "Gd3": {"isomer_shift_mm_per_s": 0.52, "quadrupole_coupling_mm_per_s": 9.47, "Vzz_1e21_V_per_m2": 21.5, "asymmetry": 0.96, "Vzz_axis": "at 81° to its shortest bond (to O)"}}, "mean_isomer_shift_mm_per_s": 0.55}, "ground_state": {"method": "r²SCAN", "program": "dft", "energy_above_hull_meV_per_atom": 0, "magnetic_order": "ferrimagnetic", "kind_of_order_is_decided_in_this_method": false}, "notes_on_the_results": {"notes": ["No hyperfine field is given, since in our tests at Eu and Gd its contact part was 3 to 8 times the whole measured field.", "The remaining notes are on the crystal's structure and ground state.", "The crystal's relaxation began in space group Cmcm with 22 atoms in the primitive cell, and didn't keep that symmetry.", "The magnetic order is undecided, since the lowest states are too close to rank with confidence.", "Without a U, the gap in r²SCAN of a compound with moments on an open d shell can be several times too narrow."]}, "run_times": {"this_property": ["r²SCAN single point with electric field gradients (22 atoms, 144 k-points, spin-polarised): 3.9 min on 16 vCPUs (AMD EPYC)."]}}